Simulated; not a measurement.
{"material": "Cu(111) on TiO₂-ended BaTiO₃(001) (cubic perovskite structure)", "family": "metal films on oxides and halides", "design": {"metal": "Cu(111)", "substrate": "BaTiO3(001):TiO2"}, "interface": "Cu(111) on TiO₂-ended BaTiO₃(001) (cubic perovskite structure)", "metal_structure": "fcc", "model": "A clean film on a clean face, at 0 K. It is strained to a common cell with at least six of its atoms to a layer, and never to a smaller one or a multiple of that, even where the two lattices match, so it usually meets the face at many different sites. The work of adhesion is the work to part them, or twice the metal's surface energy if that is less. The contact angle follows from it by the Young–Dupré equation.", "method": "r²SCAN+rVV10 with PAW at 450 eV, in the DFT code. The learned potential PET-MAD searched for the face's reconstruction and the film's placing, and DFT relaxed the lowest that it found, with the ceramic's lower half held and the film's outer layers rigid. There is no dipole correction. Each material's crystal and surface energy, and an insulator's band edges, were calculated once beforehand, and aren't among this design's timed runs.", "check_against_measurements": {"summary": "The work of adhesion was compared with published wetting, mostly read at second hand (Harding 1970, Ogino 1973, Li 1992, Gladkikh 2015, and others). Nearly all is of liquid drops, whose works were divided by 0.78, the median ratio of the liquids' measured tensions to the calculated surface energies. On 46 pairs, changes were 0.73 J/m² off, against 0.84 for predicting none, but changes of substrate alone were no better than predicting none, and Fe, Co and Ni on silica came out about 1 J/m² too low. So the least change is supported only for a change of metal. A single contact angle, fitted to all pairs, does better, at 0.60. Pairs that reacted in the laboratory were left out, though some are allowed here, such as Ti on MgO. The angle was not scored, and the height and the barrier are unchecked. Three pairs that were found later, on Y₂O₃ and BaTiO₃, were missed by 0.4 to 0.6 J/m², and leave those figures nearly as they are. Only 16 of the listed crystals were compared, so the rest are unchecked, as are films of Sb, Bi and compounds.", "properties": {"work of adhesion": {"bar": "missed, with an error in a change of 0.73 J/m² where at most 0.45 was allowed, and 73% of signs right where 80% were needed", "least_change_taken_as_resolved": "0.8 J/m²"}}, "failed": {"a work of adhesion's change between two substrates": "an error in a change of 0.68 J/m², against a bar of 0.45 and 0.60 for predicting no change"}}, "warnings": ["A barrier below about 1 eV may be no barrier at all, since r²SCAN's Fermi level stops near its own conduction edge, which lies up to 0.8 eV below HSE06's.", "There is no Hubbard U, and no spin unless the metal is a magnet, so electrons that pass to the oxide's cations are poorly described."], "work_of_adhesion_J_per_m2": 1.18, "work_to_part_J_per_m2": 1.18, "work_to_part_before_sides_relax_J_per_m2": 1.48, "work_to_part_by_PET_MAD_J_per_m2": 0.76, "given_back_as_sides_relax_J_per_m2": {"film": 0.14, "ceramic": 0.15}, "contact_angle_degrees": 111, "metal_surface_energy_J_per_m2": 1.85, "ceramic_surface_energy_mean_of_both_faces_J_per_m2": 1.28, "first_layer_above_highest_ceramic_atom_angstrom": 2.19, "first_layer_to_nearest_ceramic_atom": {"Cu–Ba": {"least_angstrom": 4.3, "mean_angstrom": 4.56, "film_atoms": 15, "film_atoms_near_the_least": 12, "near_means_within_angstrom": 0.35}, "Cu–O": {"least_angstrom": 2.14, "mean_angstrom": 2.47, "film_atoms": 15, "film_atoms_near_the_least": 8, "near_means_within_angstrom": 0.35}, "Cu–Ti": {"least_angstrom": 2.59, "mean_angstrom": 2.87, "film_atoms": 15, "film_atoms_near_the_least": 12, "near_means_within_angstrom": 0.35}}, "in_the_top_angstrom_of_a_cell_of_the_bare_face": "2 O and 1 Ti", "area_angstrom2": 79.3, "film_principal_strains": [0.0003, -0.0375], "angle_as_laid_between_film_shortest_in_plane_bond_and_face_shortest_repeat_degrees": 12.5, "k_mesh": [3, 3, 1], "electron_barrier_with_HSE06_edges_eV": 0.02, "ceramic_HSE06_gap_on_its_mesh_eV": 3.25, "barrier_range_over_the_middle_atoms_eV": 0.46, "barrier_definition": "The bulk's HSE06 conduction edge, lined up on the electrostatic potential at the slab's middle atoms, less the slab's r²SCAN+rVV10 Fermi level. The range is the span of those atoms' line-ups. That span is between single sites of a thin, relaxed slab, and isn't the mean's error. In 173 test designs the innermost atoms alone moved the mean by at most about 0.25 eV.", "bulk_HSE06_and_r2SCAN_edges_seconds_on_16_CPUs": 14, "structure_relaxed_by_PET_MAD": {"cell_angstrom": [[3.982, 7.965, 0.0], [-7.965, 3.982, 0.0], [0.0, 0.0, 29.482]], "elements": ["Ba", "Ba", "Ba", "Ba", "Ba", "O", "O", "O", "O", "O", "Ti", "Ti", "Ti", "Ti", "Ti", "O", "O", "O", "O", "O", "O", "O", "O", "O", "O", "Ba", "Ba", "Ba", "Ba", "Ba", "O", "O", "O", "O", "O", "Ti", "Ti", "Ti", "Ti", "Ti", "O", "O", "O", "O", "O", "O", "O", "O", "O", "O", "Ba", "Ba", "Ba", "Ba", "Ba", "O", "O", "O", "O", "O", "Ti", "Ti", "Ti", "Ti", "Ti", "O", "O", "O", "O", "O", "O", "O", "O", "O", "O", "Cu", "Cu", "Cu", "Cu", "Cu", "Cu", "Cu", "Cu", "Cu", "Cu", "Cu", "Cu", "Cu", "Cu", "Cu", "Cu", "Cu", "Cu", "Cu", "Cu", "Cu", "Cu", "Cu", "Cu", "Cu", "Cu", "Cu", "Cu", "Cu", "Cu", "Cu", "Cu", "Cu", "Cu", "Cu", "Cu", "Cu", "Cu", "Cu", "Cu", "Cu", "Cu", "Cu", "Cu", "Cu", "Cu", "Cu", "Cu", "Cu", "Cu", "Cu", "Cu", "Cu", "Cu", "Cu", "Cu", "Cu", "Cu", "Cu", "Cu"], "positions_angstrom": [[-3.976, 3.989, 5.522], [-3.976, 7.972, 5.522], [-7.959, 3.989, 5.522], [0.006, 3.989, 5.522], [0.006, 7.972, 5.522], [-1.995, 5.97, 5.5], [-1.995, 9.952, 5.5], [-5.978, 5.97, 5.5], [1.987, 5.97, 5.5], [-1.995, 1.987, 5.5], [-1.978, 5.988, 7.386], [-1.978, 9.97, 7.386], [-5.96, 5.988, 7.386], [2.004, 5.988, 7.386], [-1.978, 2.006, 7.386], [-3.99, 5.969, 7.413], [-3.99, 9.952, 7.413], [-0.008, 1.987, 7.413], [-0.008, 5.969, 7.413], [-0.008, 9.952, 7.413], [-1.995, 3.974, 7.413], [-1.995, 7.957, 7.413], [-5.978, 3.974, 7.413], [-5.978, 7.957, 7.413], [1.987, 7.957, 7.413], [-3.982, 3.982, 9.457], [-3.982, 7.965, 9.457], [0.0, 0.0, 9.457], [-0.0, 3.982, 9.457], [-0.0, 7.965, 9.457], [-1.991, 5.974, 9.457], [-1.991, 9.956, 9.457], [-5.974, 5.974, 9.457], [1.991, 5.974, 9.457], [-1.991, 1.991, 9.457], [-2.047, 5.919, 11.381], [-2.033, 9.895, 11.386], [-6.032, 5.913, 11.382], [1.947, 5.92, 11.372], [-2.039, 1.939, 11.381], [-3.936, 6.001, 11.459], [-3.942, 9.979, 11.47], [0.042, 2.018, 11.459], [0.051, 6.004, 11.47], [-3.94, 2.013, 11.459], [-1.964, 4.03, 11.458], [-1.964, 8.011, 11.467], [-5.952, 4.033, 11.458], [2.014, 4.039, 11.469], [2.021, 8.01, 11.468], [-3.972, 3.973, 13.475], [-3.983, 7.953, 13.477], [-3.975, 11.921, 13.48], [0.013, 3.991, 13.481], [0.032, 7.938, 13.485], [-2.002, 5.986, 13.502], [-1.968, 9.988, 13.492], [-5.969, 5.996, 13.486], [1.994, 6.0, 13.567], [-1.99, 2.023, 13.49], [-1.948, 5.958, 15.384], [-1.903, 9.86, 15.371], [-5.954, 5.894, 15.363], [2.085, 5.905, 15.448], [-1.925, 1.96, 15.365], [-4.079, 6.06, 15.561], [-3.987, 10.018, 15.547], [-0.031, 2.062, 15.475], [-0.082, 5.988, 15.57], [-3.985, 2.007, 15.538], [-2.104, 4.068, 15.545], [-2.01, 8.019, 15.424], [-5.952, 4.024, 15.516], [1.932, 4.047, 15.553], [2.019, 8.058, 15.557], [-0.336, 5.24, 17.672], [-0.901, 2.782, 17.806], [2.436, 8.354, 17.661], [1.965, 6.01, 18.046], [-2.24, 6.811, 17.94], [-2.691, 4.365, 17.605], [-3.437, 2.036, 17.686], [0.084, 7.592, 17.831], [-4.115, 8.395, 17.882], [-4.527, 6.001, 17.663], [-5.279, 3.652, 17.607], [-1.77, 9.198, 17.972], [1.534, 3.642, 17.624], [-7.07, 5.228, 17.819], [-3.658, 10.736, 17.629], [0.548, 6.233, 19.92], [0.094, 3.844, 19.78], [-0.474, 1.448, 19.855], [3.01, 7.07, 19.877], [-1.264, 7.832, 19.934], [-1.793, 5.386, 19.828], [-2.336, 3.03, 19.789], [1.125, 8.627, 19.805], [-3.159, 9.429, 19.907], [-3.67, 7.008, 19.891], [-4.17, 4.62, 19.711], [-0.719, 10.244, 19.864], [-5.524, 8.597, 19.913], [-6.015, 6.225, 19.774], [-6.572, 3.823, 19.785], [1.581, 7.247, 21.926], [1.05, 4.857, 21.926], [0.519, 2.468, 21.926], [-0.012, 0.078, 21.926], [-0.278, 8.84, 21.926], [-0.809, 6.45, 21.926], [-1.34, 4.061, 21.926], [-1.87, 1.671, 21.926], [-2.136, 10.433, 21.926], [-2.667, 8.043, 21.926], [-3.198, 5.654, 21.926], [-3.729, 3.264, 21.926], [-4.526, 9.636, 21.926], [-5.056, 7.247, 21.926], [-5.587, 4.857, 21.926], [-0.366, 5.123, 23.982], [-0.897, 2.733, 23.982], [2.554, 8.309, 23.982], [2.023, 5.919, 23.982], [-2.224, 6.716, 23.982], [-2.756, 4.326, 23.982], [-3.286, 1.937, 23.982], [0.165, 7.512, 23.982], [-4.083, 8.309, 23.982], [-4.614, 5.919, 23.982], [-5.145, 3.53, 23.982], [-1.694, 9.105, 23.982], [1.492, 3.53, 23.982], [-7.003, 5.123, 23.982], [-3.552, 10.698, 23.982]]}, "structure_relaxed_by_DFT": {"cell_angstrom": [[3.982, 7.965, 0.0], [-7.965, 3.982, 0.0], [0.0, 0.0, 29.482]], "elements": ["Ba", "Ba", "Ba", "Ba", "Ba", "O", "O", "O", "O", "O", "Ti", "Ti", "Ti", "Ti", "Ti", "O", "O", "O", "O", "O", "O", "O", "O", "O", "O", "Ba", "Ba", "Ba", "Ba", "Ba", "O", "O", "O", "O", "O", "Ti", "Ti", "Ti", "Ti", "Ti", "O", "O", "O", "O", "O", "O", "O", "O", "O", "O", "Ba", "Ba", "Ba", "Ba", "Ba", "O", "O", "O", "O", "O", "Ti", "Ti", "Ti", "Ti", "Ti", "O", "O", "O", "O", "O", "O", "O", "O", "O", "O", "Cu", "Cu", "Cu", "Cu", "Cu", "Cu", "Cu", "Cu", "Cu", "Cu", "Cu", "Cu", "Cu", "Cu", "Cu", "Cu", "Cu", "Cu", "Cu", "Cu", "Cu", "Cu", "Cu", "Cu", "Cu", "Cu", "Cu", "Cu", "Cu", "Cu", "Cu", "Cu", "Cu", "Cu", "Cu", "Cu", "Cu", "Cu", "Cu", "Cu", "Cu", "Cu", "Cu", "Cu", "Cu", "Cu", "Cu", "Cu", "Cu", "Cu", "Cu", "Cu", "Cu", "Cu", "Cu", "Cu", "Cu", "Cu", "Cu", "Cu"], "positions_angstrom": [[-3.976, 3.989, 5.522], [-3.976, 7.972, 5.522], [-7.959, 3.989, 5.522], [0.006, 3.989, 5.522], [0.006, 7.972, 5.522], [-1.995, 5.97, 5.5], [-1.995, 9.952, 5.5], [-5.978, 5.97, 5.5], [1.987, 5.97, 5.5], [-1.995, 1.987, 5.5], [-1.978, 5.988, 7.386], [-1.978, 9.97, 7.386], [-5.96, 5.988, 7.386], [2.004, 5.988, 7.386], [-1.978, 2.006, 7.386], [-3.99, 5.969, 7.413], [-3.99, 9.952, 7.413], [-0.008, 1.987, 7.413], [-0.008, 5.969, 7.413], [-0.008, 9.952, 7.413], [-1.995, 3.974, 7.413], [-1.995, 7.957, 7.413], [-5.978, 3.974, 7.413], [-5.978, 7.957, 7.413], [1.987, 7.957, 7.413], [-3.982, 3.982, 9.457], [-3.982, 7.965, 9.457], [0.0, 0.0, 9.457], [0.0, 3.982, 9.457], [0.0, 7.965, 9.457], [-1.991, 5.974, 9.457], [-1.991, 9.956, 9.457], [-5.974, 5.974, 9.457], [1.991, 5.974, 9.457], [-1.991, 1.991, 9.457], [-2.022, 5.932, 11.384], [-2.008, 9.91, 11.386], [-6.004, 5.927, 11.38], [1.97, 5.933, 11.38], [-2.014, 1.951, 11.382], [-3.954, 5.995, 11.451], [-3.958, 9.973, 11.463], [0.026, 2.01, 11.452], [0.031, 5.996, 11.462], [-3.958, 2.007, 11.452], [-1.975, 4.019, 11.45], [-1.975, 8.002, 11.459], [-5.96, 4.022, 11.449], [2.004, 4.026, 11.459], [2.01, 8.0, 11.459], [-3.972, 3.975, 13.468], [-3.98, 7.957, 13.469], [-3.971, 11.92, 13.473], [0.014, 3.99, 13.471], [0.028, 7.938, 13.471], [-2.005, 5.988, 13.474], [-1.974, 9.994, 13.475], [-5.971, 5.996, 13.461], [1.994, 6.0, 13.53], [-1.992, 2.022, 13.459], [-1.943, 5.947, 15.36], [-1.908, 9.865, 15.357], [-5.949, 5.91, 15.335], [2.077, 5.911, 15.423], [-1.937, 1.945, 15.333], [-4.082, 6.064, 15.529], [-3.99, 10.013, 15.524], [-0.04, 2.06, 15.452], [-0.074, 5.976, 15.531], [-3.971, 1.999, 15.499], [-2.106, 4.069, 15.513], [-2.008, 8.019, 15.408], [-5.946, 4.026, 15.494], [1.934, 4.037, 15.512], [2.017, 8.044, 15.513], [-0.336, 5.254, 17.628], [-0.907, 2.794, 17.753], [2.444, 8.36, 17.629], [1.968, 6.015, 18.007], [-2.236, 6.825, 17.89], [-2.692, 4.382, 17.579], [-3.427, 2.046, 17.649], [0.093, 7.606, 17.813], [-4.112, 8.404, 17.838], [-4.531, 6.008, 17.624], [-5.277, 3.65, 17.574], [-1.764, 9.208, 17.939], [1.534, 3.646, 17.579], [-7.073, 5.234, 17.777], [-3.656, 10.742, 17.599], [0.549, 6.235, 19.88], [0.088, 3.848, 19.732], [-0.475, 1.457, 19.81], [3.005, 7.075, 19.836], [-1.269, 7.836, 19.891], [-1.792, 5.398, 19.784], [-2.333, 3.04, 19.757], [1.119, 8.634, 19.783], [-3.162, 9.43, 19.867], [-3.671, 7.016, 19.843], [-4.174, 4.629, 19.69], [-0.72, 10.254, 19.825], [-5.526, 8.6, 19.871], [-6.02, 6.23, 19.737], [-6.578, 3.83, 19.757], [1.581, 7.242, 21.889], [1.05, 4.853, 21.889], [0.519, 2.463, 21.889], [-0.012, 0.074, 21.889], [-0.278, 8.835, 21.889], [-0.808, 6.446, 21.889], [-1.339, 4.056, 21.889], [-1.87, 1.667, 21.889], [-2.136, 10.428, 21.889], [-2.667, 8.039, 21.889], [-3.198, 5.649, 21.889], [-3.729, 3.26, 21.889], [-4.525, 9.632, 21.889], [-5.056, 7.242, 21.889], [-5.587, 4.853, 21.889], [-0.366, 5.118, 23.944], [-0.897, 2.729, 23.944], [2.554, 8.304, 23.944], [2.023, 5.915, 23.944], [-2.224, 6.711, 23.944], [-2.755, 4.322, 23.944], [-3.286, 1.932, 23.944], [0.165, 7.508, 23.944], [-4.083, 8.304, 23.944], [-4.614, 5.915, 23.944], [-5.145, 3.525, 23.944], [-1.693, 9.101, 23.944], [1.492, 3.525, 23.944], [-7.003, 5.118, 23.944], [-3.552, 10.694, 23.944]]}, "run_times": ["search of a film's placings with PET-MAD (135 atoms): 138 s on 16 vCPUs (AMD EPYC).", "r²SCAN+rVV10 relaxation of a slab, 5 runs (60 to 135 atoms): 34 to 559 s each on 16 vCPUs (AMD EPYC, Intel Xeon).", "r²SCAN+rVV10 levels of a slab (135 atoms): 124 s on 16 vCPUs (AMD EPYC)."]}